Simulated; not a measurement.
{"formula": "PtAgAu", "space_group": "C2/m", "property": "Bader charges", "method": {"name": "r²SCAN, with Bader's analysis of the density", "program": "our DFT code", "known_error": "In our tests on over 100 crystals, our DFT code's and VASP's mean charges of an element differed by 0.01 e in the median, and by about 0.3 e at most, in perchlorates, where our DFT code's match a calculation with all the electrons."}, "notes": ["A Bader charge is not an oxidation state: in a salt it's usually smaller, and in an alloy it also counts how the atoms share the space.", "Our own script averages the atoms' charges, and gives any maximum of the density on a bond between two like atoms of a non-metal or metalloid to those atoms.", "Electrons between the atoms, as in an electride, count as an atom's unless the density has a maximum there.", "The values leave out spin–orbit coupling."], "structure": {"cell": {"a": 8.942, "b": 4.131, "c": 5.645, "beta": 107.5}, "sites": [["Pt", "4i", 0.166, 0, 0.0796], ["Ag", "4i", 0.4977, 0, 0.246], ["Au", "4i", 0.1689, 0, 0.5865]], "relaxed_in": "r²SCAN", "starting_structure": "a calculated one from the Alexandria database"}, "values": {"mean_charges_e": {"Pt": -0.2, "Ag": 0.28, "Au": -0.08}, "mean_basin_volumes_Å3": {"Pt": 17.6, "Ag": 14.7, "Au": 17.5}}, "ground_state": {"method": "r²SCAN", "program": "our DFT code", "energy_above_hull_meV_per_atom": 52, "magnetic_order": "none"}, "run_times": {"this_property": ["Our DFT code, r²SCAN single point with Bader charges (6 atoms, 972 k-points): 56 s on 4 vCPUs (Intel Xeon)."]}}